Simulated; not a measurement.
{"formula": "Tl3Fe2PaO6", "space_group": "P-3m1", "property": "orbital make-up of the electronic states", "method": {"name": "r²SCAN+U (U = 2.5 eV on Fe), with Löwdin's projections of the states", "program": "our DFT code", "known_error": "In our tests on eleven compounds of Cr to Ni, VASP's U, which acts on other orbitals than our DFT code's, gave the d states 1 to 9 points more of the valence edge, in one made the lowest empty state another band's, and moved the d states' centre up by up to 0.4 eV and the anion's p down by up to 0.6 in the five where those were compared, while another choice of orbitals often changes a share by 10 to 60% of itself."}, "notes": ["Our DFT code projects the states on free atoms' orbitals, made orthogonal by Löwdin's method, and our own script averages over energy, so counts and shares are approximate.", "A shell's centre is the mean energy of the middle 80% of its filled states, over all its element's atoms, and its marks are the means around their 10% and 90% points. Its count includes its share of the bonds, so a formally empty shell has one too.", "What a shell has below the lowest energy that is counted, as in the 2s bands of N, O and F, is left out, so its count can be short.", "Energies are from the valence-band top, and states are counted down to −12 eV, or −17 for Tl 6s. A shell may have gaps between its marks, so its centre is a mean and needn't be a level. Weight in a distant band can pull a mark far out, and the centre too.", "The U lowers the filled states of the shell that it acts on and raises the empty ones, so these figures depend on its size.", "In reality the 5f states of Pa are much changed by spin–orbit coupling and by correlation, which are left out, so their figures are only a rough guide.", "The shares of the highest filled and the lowest empty state are means over any states that are degenerate with them. Those within 0.3 eV can differ, since a flatter band nearby can outweigh that state.", "The rest of the states lies in shells that aren't named, such as most elements' outer s, or in no orbital, as between the atoms. Most metals' empty p shells aren't projected on, so their neighbours' counts and shares take in part of that weight.", "The d shell of Pa is wide enough to take in part of the neighbours' states, so its weight in the filled states can be too high.", "These states are calculated without spin–orbit coupling, which would split Tl 6p.", "The remaining notes are on the crystal's structure and ground state.", "Few compounds of Pa have been made, so a missing competing phase is likelier than usual.", "In our tests on oxides, the gap in r²SCAN with a U missed measured ones by 0.5 eV on average, and was about as often too wide as too narrow.", "With spin–orbit coupling a gap in r²SCAN+U is usually too narrow, so it needn't be nearer the real one than the gap without.", "r²SCAN+U can choose the wrong magnetic order, or give one to a crystal that really has none."], "structure": {"cell": {"a": 6.202, "c": 7.204}, "sites": [["Tl", "1a", 0, 0, 0], ["Tl", "2d", "1/3", "2/3", 0.2581], ["Fe", "2d", "1/3", "2/3", 0.6821], ["Pa", "1b", 0, 0, 0.5], ["O", "6i", 0.1605, 0.8395, 0.6848]], "relaxed_in": "r²SCAN+U (U = 2.5 eV on Fe)", "starting_structure": "a calculated one from the Alexandria database"}, "values": {"filled_shells": {"Tl 6s": {"electrons_per_atom": 1.8, "centre_eV": -4.21, "lower_mark_eV": -5.9, "upper_mark_eV": -1.3}, "Tl 6p": {"electrons_per_atom": 0.7, "centre_eV": -2.61, "lower_mark_eV": -5.2, "upper_mark_eV": -0.2}, "Fe 3d": {"electrons_per_atom": 6.0, "centre_eV": -3.53, "lower_mark_eV": -5.6, "upper_mark_eV": -0.3}, "Pa 6d": {"electrons_per_atom": 1.7, "centre_eV": -4.05, "lower_mark_eV": -5.8, "upper_mark_eV": -1.8}, "Pa 5f": {"electrons_per_atom": 1.5, "centre_eV": -2.28, "lower_mark_eV": -4.2, "upper_mark_eV": -0.7}, "O 2p": {"electrons_per_atom": 4.9, "centre_eV": -2.58, "lower_mark_eV": -5.0, "upper_mark_eV": -0.9}}, "shares_within_0.3_eV_of_the_valence_band_top_percent": {"Fe 3d": 52, "O 2p": 22, "Tl 6p": 11, "Tl 6s": 4, "Pa 5f": 2, "the rest": 8}, "shares_within_0.3_eV_of_the_conduction_band_bottom_percent": {"Tl 6p": 70, "O 2p": 11, "Pa 5f": 6, "Fe 3d": 5, "Tl 6s": 2, "Pa 6d": 1, "the rest": 5}, "shares_of_the_highest_filled_state_percent": {"Fe 3d": 70, "Tl 6p": 11, "Tl 6s": 5, "O 2p": 3, "the rest": 10}, "shares_of_the_lowest_empty_state_percent": {"Tl 6p": 71, "O 2p": 11, "Fe 3d": 5, "Pa 5f": 3, "Tl 6s": 2, "Pa 6d": 2, "the rest": 7}}, "ground_state": {"method": "r²SCAN+U", "program": "our DFT code", "energy_above_hull_meV_per_atom": 131, "magnetic_order": "antiferromagnetic"}, "run_times": {"this_property": ["Our DFT code, r²SCAN+U single point with density of states (24 atoms, 5×5×5 k-mesh, 11×11×11 k-mesh for the density of states, spin-polarised): 5.8 min on 16 vCPUs (Intel Xeon)."]}}